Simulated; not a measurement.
{"formula": "SnF4", "space_group": "I4/mmm", "property": "spin–orbit splittings at the band edges", "method": {"name": "r²SCAN with spin–orbit coupling", "program": "dft", "known_error": "In our tests on 11 semiconductors with no atom heavier than tellurium, r²SCAN's split-off energies were typically 5% under the measured ones (in Carrier and Wei, arXiv:cond-mat/0403409), while its gaps are usually too narrow, and its spin splittings have had only one test against measurement (Sakano et al., arXiv:1205.3005)."}, "notes": ["The bands, and so the gap, were made self-consistent with spin–orbit coupling, with no atom moved.", "The crystal has an inversion, which with time reversal keeps every level twofold, so no band's spins are split.", "Coordinates of k are in the reciprocal axes of the conventional cell.", "The remaining notes are on the crystal's structure and ground state.", "The gap of a halide in r²SCAN+rVV10 is typically 25 to 35% too narrow, by our tests."], "caution": "The crystal's structure or ground state is in some doubt; see the notes after the results.", "structure": {"cell": {"a": 4.062, "c": 7.671}, "sites": [["Sn", "2a", 0, 0, 0], ["F", "4c", 0, 0.5, 0], ["F", "4e", 0, 0, 0.2462]], "relaxed_in": "r²SCAN+rVV10", "starting_structure": "a measured one from the Crystallography Open Database"}, "values": {"r²SCAN_gap_without_the_coupling_eV": 4.22, "r²SCAN_gap_with_the_coupling_eV": 4.23, "valence_top_at": "zone-boundary point k = (0.5, 0.5, 0)", "conduction_bottom_at": "Γ", "valence_spin_splitting_meV": 0, "valence_spin_splitting_coefficient_α_eV_Å": 0, "conduction_spin_splitting_meV": 0, "conduction_spin_splitting_coefficient_α_eV_Å": 0}, "ground_state": {"method": "r²SCAN+rVV10", "program": "dft", "energy_above_hull_meV_per_atom": 0, "magnetic_order": "none"}, "notes_on_the_results": {"notes": ["Without the coupling, neither edge is a threefold level that lies clear of the other bands, so no split-off energy is given.", "The remaining notes are on the crystal's structure and ground state.", "Learned potentials relaxed some other structures of this formula and put them higher, and DFT didn't calculate them, so one may still be lower."]}, "run_times": {"this_property": ["r²SCAN single point, 2 runs (5 atoms): 2 s (128 k-points) and 4 s (600 k-points) on 4 vCPUs (Intel Xeon).", "r²SCAN single point with band energies, 2 runs (5 atoms, 128 k-points): 2 s (bands at 7 k-points) and 4 s (bands at 90 k-points) on 4 vCPUs (Intel Xeon).", "r²SCAN+SOC single point with band energies (5 atoms, 128 k-points, with a search for the band edges): 28 s on 4 vCPUs (Intel Xeon).", "Together these used 2.7 vCPU-minutes."]}}